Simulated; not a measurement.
{"formula": "Ba2Au4Sn3Bi", "space_group": "P-4m2", "property": "electric field gradients and quadrupole couplings", "method": {"name": "r²SCAN", "program": "dft", "known_error": "These runs use's own PAW data, which differ from the ground state's."}, "notes": ["Spin–orbit coupling is left out, which can move the gradients at and beside Au, Sn and Bi. In our tests it moved some heavy elements' by next to nothing, and Bi's in Bi₂Se₃ by over half."], "caution": "Some of these results are doubtful; see the notes after them.", "structure": {"cell": {"a": 4.898, "c": 11.276}, "sites": [["Ba", "2g", 0, 0.5, 0.239], ["Au", "1a", 0, 0, 0], ["Au", "1b", 0.5, 0.5, 0], ["Au", "2g", 0, 0.5, 0.6386], ["Sn", "1c", 0.5, 0.5, 0.5], ["Sn", "2g", 0, 0.5, 0.8796], ["Bi", "1d", 0, 0, 0.5]], "relaxed_in": "r²SCAN", "starting_structure": "a calculated one from the Alexandria database"}, "values": {"sites": {"Ba": {"Vzz_1e21_V_per_m2": 2.23, "asymmetry": 0.69, "isotope": "137Ba", "quadrupole_coupling_size_MHz": 12.7, "highest_NQR_line_MHz": 6.83}, "Au1": {"Vzz_1e21_V_per_m2": -5.28, "asymmetry": 0.0, "isotope": "197Au", "quadrupole_coupling_size_MHz": 69.9, "highest_NQR_line_MHz": 34.9}, "Au2": {"Vzz_1e21_V_per_m2": -5.92, "asymmetry": 0.0, "isotope": "197Au", "quadrupole_coupling_size_MHz": 78.3, "highest_NQR_line_MHz": 39.2}, "Au3": {"Vzz_1e21_V_per_m2": -5.8, "asymmetry": 0.37, "isotope": "197Au", "quadrupole_coupling_size_MHz": 76.7, "highest_NQR_line_MHz": 39.2}, "Sn1": {"Vzz_1e21_V_per_m2": -13.6, "asymmetry": 0.0}, "Sn2": {"Vzz_1e21_V_per_m2": null}, "Bi": {"Vzz_1e21_V_per_m2": -37.8, "asymmetry": 0.0, "Vzz_axis": "along c", "isotope": "209Bi", "quadrupole_coupling_size_MHz": 386, "highest_NQR_line_MHz": 64.4}}}, "ground_state": {"method": "r²SCAN", "program": "dft", "energy_above_hull_meV_per_atom": 12, "magnetic_order": "none"}, "notes_on_the_results": {"notes": ["The gradients are for atoms at rest. Vzz is the tensor's principal value of largest size. A coupling is the size of eQVzz/h, for the isotope's tabulated quadrupole moment Q (Stone, IAEA, INDC(NDS)-0833, 2021, and for Bi arXiv:2503.19488). A site's number counts its element's sites in the structure's order.", "In 10²¹ V/m², Vzz comes out as −1.36 (asymmetry 0.76) at Sn2. That isn't given as a value, since it changes much with the k-points.", "By Löwdin's projections in the DFT code, Bi's p orbital along the axis of Vzz holds 1.25 electrons, and the two across it 1.05 each on average. These counts move charge from anions to cations, so they compare only between sites with like neighbours, and to about 0.03 electron. In our tests an imbalance of under 0.2 electron followed the gradient poorly.", "The gradient at Au1, Au2 and Au3 is less sure than the known error says. Those of linear gold(I) were 11 to 38% too small, and those of square-planar gold(III) up to 1.9 mm/s off, most of all where the measured one is near zero.", "At Ba, Au1, Au2, Au3 and Sn1, a coarser mesh of k-points may change the gradient by up to a quarter, or by 0.04 × 10²¹ V/m² where it is small."]}, "run_times": {"this_property": ["r²SCAN single point with electric field gradients (10 atoms, 1,440 k-points): 3.4 min on 4 vCPUs (Intel Xeon).", "r²SCAN single point with electric field gradients on a coarser k-mesh as a check (10 atoms, 648 k-points): 70 s on 4 vCPUs (Intel Xeon).", "r²SCAN single point (10 atoms, 294 k-points): 45 s on 4 vCPUs (AMD EPYC).", "Together these used 21 vCPU-minutes."]}}